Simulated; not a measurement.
{"formula": "CaS", "space_group": "Fm-3m", "property": "point defect", "of": {"defect": "P on S's site"}, "method": {"name": "DD-RSH-CAM supercell at one k-point, with the atoms held where r²SCAN left them after a search in PBEsol, and corrected for its size", "program": "VASP 6.6.1, with our DFT code for the band gap and the permittivities, and pydefect 0.10.1 for the correction", "known_error": "Four deep acceptors' levels were 0.4 to 1.2 eV deeper than measured."}, "notes": ["Each charge's spin was chosen at a k-point that splits degenerate levels, and in PBEsol unless another came close there, so a higher one may be the true one. Only the nearest neighbours are listed, so longer bonds may be left out.", "The remaining notes are on the crystal's structure and ground state.", "The gap in r²SCAN is typically 20 to 30% too narrow, by our tests."], "structure": {"cell": {"a": 5.696}, "sites": [["Ca", "4a", 0, 0, 0], ["S", "4b", 0.5, 0.5, 0.5]], "relaxed_in": "r²SCAN", "starting_structure": "a measured one from the Crystallography Open Database"}, "values": {"host_band_gap_eV": 4.23, "stable_charges": [3, 1, 0, -1], "transition_levels": [{"charges": "+3/+1", "above_valence_band_eV": 0.91, "below_conduction_band_eV": 3.32}, {"charges": "+1/0", "above_valence_band_eV": 1.0, "below_conduction_band_eV": 3.23}, {"charges": "0/-1", "above_valence_band_eV": 1.93, "below_conduction_band_eV": 2.3}]}, "ground_state": {"method": "r²SCAN", "program": "our DFT code", "energy_above_hull_meV_per_atom": 0, "magnetic_order": "none"}, "notes_on_the_results": {"notes": ["Charges from +3 to −1 were calculated, in a supercell of 54 atoms whose images lie 12.1 Å apart. There, at one mean-value k-point, away from Γ, VASP relaxed 18 defect structures with PBEsol, and then, with r²SCAN, the best at each charge that the defect held. A relaxation stops, often at its first step in the second functional, once it is predicted to gain under 4 meV more in the first or 8 meV in the second, and that gain is counted. One that runs out of steps may have up to 50 meV left. The size correction (after Kumagai and Oba) uses a static permittivity of 10.8.", "VASP then ran DD-RSH-CAM on five of the defect's structures and on the perfect cell, with the atoms held. Those are the states that were stable in r²SCAN or might become so, and the hybrid hasn't tested any other charge. The valence-band top is the perfect cell's highest level, moved by r²SCAN's step from its k-point to the true top, and the gap of 4.2 eV is DD-RSH-CAM's by our DFT code. DD-RSH-CAM's share of exact exchange falls from 100% at short range to 22% at long range, which is the inverse of the crystal's electronic permittivity, and is half way between at 0.4 Å.", "As the Fermi level rises through the gap, the defect's charge goes from +3 to +1, then 0, then −1. (+3/+1) lies 0.91 eV above the valence-band top and 3.32 eV below the conduction-band bottom. It takes more than one electron at once (negative U), and there the charge +2 lies 0.13 eV higher. (+1/0) lies 1.00 eV above the valence-band top and 3.23 eV below the conduction-band bottom. (0/−1) lies 1.93 eV above the valence-band top and 2.30 eV below the conduction-band bottom.", "Counting from the valence-band top, the study from r²SCAN's energies, in HSE06's gap of 3.4 eV, has (+3/+1) at 0.28 eV; (+1/0) at 0.56 eV; (0/−1) at 1.42 eV. That puts (+3/+1) 3.14 eV, (+1/0) 2.85 eV and (0/−1) 1.99 eV below HSE06's conduction-band bottom.", "At a charge of −1, it has 6 Ca at 2.80 Å, where S had 6 Ca at 2.85 Å. At a charge of 0, with one unpaired electron and 71% of the atoms' spin on one P, it has 6 Ca at 2.89 Å, where S had 6 Ca at 2.85 Å. At a charge of +1, with two unpaired electrons and 71% of the atoms' spin on one P, it has 6 Ca at 2.98 to 3.00 Å, where S had 6 Ca at 2.85 Å. At a charge of +3, it has 2 S at 2.17 Å and 3 Ca at 2.58 to 2.88 Å, where S had 6 Ca at 2.85 Å (of which 3 Ca are now 4.10 to 4.60 Å away), and lies 1.8 Å off the site, and one Ca atom has moved 0.8 Å away from the defect's site."]}, "run_times": {"this_property": ["Our DFT code, r²SCAN DFPT permittivity and Born charges with their ground state (2 atoms, 6×6×6 k-mesh, further k-points of its own for the field's response): 7 s on 4 vCPUs (AMD EPYC).", "Our DFT code, RPA@r²SCAN dielectric matrix at one q-point with its ground state (2 atoms, 2×2×2 k-mesh, 415 empty bands, 150 eV screening cutoff): 2 s on 4 vCPUs (AMD EPYC).", "Our DFT code, DD-RSH-CAM single point (2 atoms, 6×6×6 k-mesh): 5 s on 16 vCPUs (AMD EPYC).", "Our DFT code, r²SCAN single point (2 atoms, 6×6×6 k-mesh): 4 s on 4 vCPUs (AMD EPYC).", "Our DFT code, HSE06 single point (2 atoms, 6×6×6 k-mesh): 4 s on 16 vCPUs (AMD EPYC).", "Our DFT code, r²SCAN single point with band energies (2 atoms, 7×7×7 k-mesh, bands at 4 k-points): 4 s on 4 vCPUs (AMD EPYC).", "Our DFT code, r²SCAN DFPT Γ-point phonons, permittivity and Born charges with their ground state (2 atoms, 6×6×6 k-mesh, further k-points of its own for the field's response): 8 s on 4 vCPUs (AMD EPYC).", "pydefect, finite-size charge corrections, 24 runs: 1 to 3 s each on 4 vCPUs, summing to 47 s.", "Its runs, timed or not, include those on the perfect crystal, and the semilocal search for the defect's structures."]}}